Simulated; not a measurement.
{"formula": "CaFeO2Cl", "space_group": "C2/m", "property": "electronic permittivity and Born charges", "method": {"name": "HSE06 perturbation theory, with the ions held, on the structure from r²SCAN+U (U = 2.5 eV on Fe), in its magnetic order and averaged over that order's domains", "program": "dft", "known_error": "In our tests of HSE06 on 15 magnetic insulators, beside four in which it gave no value or didn't finish, the electronic permittivity was typically 6% from the measured one, and no crystal's mean error was much over 10%, except in two compounds of Eu, whose values were 20 and 51% too high."}, "notes": ["The indices and the reflectance, at normal incidence, hold well below the gap and above the vibrations, and the polarisability is by Clausius and Mossotti's relation. A single permittivity is a mean over directions, and the single index and the reflectance follow from the mean electronic permittivity. The principal indices are listed lowest first, and the birefringence is their spread.", "Tensors have x along a and y in the plane of a and b, and a Born tensor is that of the atom at its site's listed position, with a row for each direction of the field. An element's sites are numbered in the structure's order.", "The structure's stability wasn't tested in HSE06.", "The remaining notes are on the crystal's structure and ground state.", "In our tests on oxides, the gap in r²SCAN with a U missed measured ones by 0.5 eV on average, and was about as often too wide as too narrow.", "r²SCAN+U can choose the wrong magnetic order, or give one to a crystal that really has none."], "structure": {"cell": {"a": 10.04, "b": 3.821, "c": 8.719, "beta": 103.37}, "sites": [["Ca", "4i", 0.1091, 0, 0.2932], ["Fe", "4i", 0.3632, 0, 1.0006], ["O", "4i", 0.1827, 0, 0.0536], ["O", "4i", 0.4754, 0, 0.8369], ["Cl", "4i", 0.1642, 0, 0.6256]], "relaxed_in": "r²SCAN+U (U = 2.5 eV on Fe)", "starting_structure": "a measured one from the Crystallography Open Database"}, "values": {"electronic_permittivity": 3.6, "refractive_index": 1.9, "principal_refractive_indices": [1.78, 1.95, 1.955], "birefringence": 0.175, "reflectance_below_the_gap": 0.096, "electronic_polarisability_Å3_per_formula_unit": 9.01, "electronic_permittivity_tensor": [[3.8, 0, 0.04], [0, 3.82, 0], [0.04, 0, 3.17]], "born_charges_e": [{"site": "Ca", "mean": 2.44, "tensor": [[2.29, 0, -0.03], [0, 2.38, 0], [0.05, 0, 2.64]]}, {"site": "Fe", "mean": 3.21, "tensor": [[3.93, 0, 0.03], [0, 3.65, 0], [-0.01, 0, 2.05]]}, {"site": "O1", "mean": -2.32, "tensor": [[-2.4, 0, 0.35], [0, -3.28, 0], [0.26, 0, -1.27]]}, {"site": "O2", "mean": -2.09, "tensor": [[-2.48, 0, -0.31], [0, -1.76, 0], [-0.24, 0, -2.04]]}, {"site": "Cl", "mean": -1.24, "tensor": [[-1.34, 0, -0.04], [0, -0.99, 0], [-0.06, 0, -1.39]]}]}, "ground_state": {"method": "r²SCAN+U", "program": "dft", "energy_above_hull_meV_per_atom": 0, "magnetic_order": "antiferromagnetic"}, "run_times": {"this_property": ["HSE06 single point (20 atoms, 16 k-points, spin-polarised): 15 s on 16 vCPUs (AMD EPYC).", "HSE06 DFPT permittivity and Born charges with their ground state (20 atoms, 16 k-points, further k-points of its own for the field's response, spin-polarised): 6.6 min on 32 vCPUs (Intel Xeon).", "Together these used 3.6 vCPU-hours."]}}